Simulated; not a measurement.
{"series": "CH2CHCHCH*, on the clean faces of conductors", "what_changes": "the face", "about": "These values are gathered from the members' own records, and the series may have further members that aren't given here. A pair of members is compared in the methods that have both. The methods disagree on it if two put it in opposite orders, each by more than any stated margin, and it's otherwise too close to tell if one is within that margin. Signs are counted likewise. A percentage is null where the mean size is within the margin. Agreement between methods doesn't show that they're right.", "quantities": [{"quantity": "the energy of 4 CH4(g) → CH2CHCHCH* + 5.5 H2(g), in eV", "methods_and_checks": ["Plane-wave PAW DFT. rev-vdW-DF2 made the structures and vibrations, from starts that learned potentials proposed, and r²SCAN+rVV10, optB88-vdW and RPBE are single points on those structures. optB88-vdW is close kin to rev-vdW-DF2, so their agreement shows little, and RPBE has no dispersion, so it binds large fragments too weakly. A star marks what is adsorbed. Each fragment is alone in its cell on a clean face, where a film that grows is crowded and rough. Energies are electronic, with no zero-point energy unless they say so. Against 9 binding energies of H, O and small molecules on Ru, Rh and Ir, derived from measurements, the mean absolute error was 0.33 eV (29% of the mean size) in rev-vdW-DF2, 0.49 (43%) in r²SCAN+rVV10, 0.33 (29%) in optB88-vdW and 0.29 (25%) in RPBE. In rev-vdW-DF2, all of them were too strong. RPBE's error is mostly that of NH₃ and two alkanes, which it binds too weakly or not at all. In rev-vdW-DF2, 7 differences between them of over 0.2 eV (0.61 on average) were 25% off, and 100% had the right sign. So rev-vdW-DF2 missed our pass mark (0.2 eV and 25%, with differences under 50% off and 85% right in sign). Trends between faces are barely tested. No measured case had a halogen, a precursor or a large ligand, or was on Mo or a compound."], "members": [{"member": "C54-TiSi₂(111)", "note": "It moves an atom of the slab by 0.82 Å, so it doesn't simply lie on the face as that was cut.", "rev-vdW-DF2": 3.8, "r²SCAN+rVV10": 4.36, "optB88-vdW": 3.82, "RPBE": 5.29}, {"member": "HfN(100)", "rev-vdW-DF2": 3.6, "r²SCAN+rVV10": 3.6, "optB88-vdW": 3.32, "RPBE": 4.82}, {"member": "Ir(100)", "rev-vdW-DF2": 2.07, "r²SCAN+rVV10": 2.26, "optB88-vdW": 2.16, "RPBE": 3.67}, {"member": "Mo(110)", "rev-vdW-DF2": 2.15, "r²SCAN+rVV10": 2.41, "optB88-vdW": 2.3, "RPBE": 3.77}, {"member": "Ni₂Al₃(10-11)", "rev-vdW-DF2": 3.08, "r²SCAN+rVV10": 3.52, "optB88-vdW": 2.96, "RPBE": 4.27}, {"member": "Rh(100)", "rev-vdW-DF2": 2.58, "r²SCAN+rVV10": 2.8, "optB88-vdW": 2.64, "RPBE": 4.21}, {"member": "Rh(111)", "rev-vdW-DF2": 2.86, "r²SCAN+rVV10": 3.12, "optB88-vdW": 2.92, "RPBE": 4.5}, {"member": "Ru(0001)", "rev-vdW-DF2": 2.58, "r²SCAN+rVV10": 2.83, "optB88-vdW": 2.72, "RPBE": 4.25}, {"member": "Ru(10-11)", "rev-vdW-DF2": 2.34, "r²SCAN+rVV10": 2.56, "optB88-vdW": 2.51, "RPBE": 4.05}, {"member": "Ru(10-15)", "rev-vdW-DF2": 2.52, "r²SCAN+rVV10": 2.73, "optB88-vdW": 2.73, "RPBE": 4.23}, {"member": "TiN(100)", "rev-vdW-DF2": 4.89, "r²SCAN+rVV10": 5.24, "optB88-vdW": 4.67, "RPBE": 6.03}, {"member": "hexagonal MoSi₂(10-11)", "rev-vdW-DF2": 3.43, "r²SCAN+rVV10": 3.83, "optB88-vdW": 3.45, "RPBE": 4.95}, {"member": "tetragonal MoSi₂(112)", "rev-vdW-DF2": 3.28, "r²SCAN+rVV10": 3.68, "optB88-vdW": 3.24, "RPBE": 4.52}, {"member": "θ-CuAl₂(001)", "rev-vdW-DF2": 3.53, "r²SCAN+rVV10": 3.99, "optB88-vdW": 3.4, "RPBE": 4.66}], "agreement": {"margin": 0.05, "all methods but RPBE": {"on_each_member's_sign": {"agree": 14, "disagree": 0}, "on_each_pair's_order": {"agree": 83, "disagree": 4, "too_close_to_tell": 4}}, "all methods": {"on_each_member's_sign": {"agree": 14, "disagree": 0}, "on_each_pair's_order": {"agree": 80, "disagree": 6, "too_close_to_tell": 5}}, "r²SCAN+rVV10 against rev-vdW-DF2": {"on_each_member's_sign": {"agree": 14, "disagree": 0}, "on_each_pair's_order": {"agree": 87, "disagree": 3, "too_close_to_tell": 1}, "mean_difference": 0.301, "mean_absolute_difference_as_percent_of_the_mean_size": 9.9, "mean_absolute_difference_in_changes_between_members_as_percent_of_their_mean_size": 18.5}, "optB88-vdW against rev-vdW-DF2": {"on_each_member's_sign": {"agree": 14, "disagree": 0}, "on_each_pair's_order": {"agree": 84, "disagree": 3, "too_close_to_tell": 4}, "mean_difference": 0.00929, "mean_absolute_difference_as_percent_of_the_mean_size": 4.0, "mean_absolute_difference_in_changes_between_members_as_percent_of_their_mean_size": 19.8}, "RPBE against rev-vdW-DF2": {"on_each_member's_sign": {"agree": 14, "disagree": 0}, "on_each_pair's_order": {"agree": 82, "disagree": 3, "too_close_to_tell": 6}, "mean_difference": 1.47, "mean_absolute_difference_as_percent_of_the_mean_size": 48.0, "mean_absolute_difference_in_changes_between_members_as_percent_of_their_mean_size": 29.4}}}]}